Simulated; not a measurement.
{"formula": "Mn2Pd7Au3", "space_group": "Fmmm", "property": "Mössbauer parameters", "of": {"nucleus": "197Au"}, "method": {"name": "r²SCAN", "program": "dft", "known_error": "Those of linear gold(I) were 11 to 38% too small, and those of square-planar gold(III) up to 1.9 mm/s off, most of all where the measured one is near zero. These runs use the DFT code's usual PAW data, as the ground state did."}, "notes": ["The hyperfine field rests on the calculated magnetic order, leaves out its orbital and dipolar parts, which can be as large, and isn't given as a value. It has hardly been tested at this nucleus, and may be several times off.", "Spin–orbit coupling is left out, which can move the gradients at and beside Au. In our tests it moved some heavy elements' by next to nothing, and Bi's in Bi₂Se₃ by over half.", "The gradients are those of the magnetic state, whose order, uneven filling of the orbitals or slight distortion can give a site a gradient or an asymmetry that the structure's symmetry forbids.", "Where the asymmetry is near 1, the signs and Vzz's axis say little.", "The remaining notes are on the crystal's structure and ground state.", "r²SCAN can give a metal moments that are too large, or that the real one lacks, and can choose the wrong order."], "caution": "The crystal's structure or ground state is in some doubt; see the notes after the results.", "values": {"sites": {"Au1": {"isomer_shift_mm_per_s": null, "quadrupole_splitting_mm_per_s": 0.79, "Vzz_1e21_V_per_m2": 7.4, "asymmetry": 0.24, "Vzz_axis": "along c (towards a neighbouring Mn)", "contact_hyperfine_field_T": null}, "Au2": {"isomer_shift_mm_per_s": null, "quadrupole_splitting_mm_per_s": -0.88, "Vzz_1e21_V_per_m2": -7.39, "asymmetry": 0.86, "Vzz_axis": "along b", "contact_hyperfine_field_T": null}}}, "structure": {"cell": {"a": 5.64, "b": 7.796, "c": 16.965}, "sites": [["Mn", "8i", 0, 0, 0.3329], ["Pd", "4a", 0, 0, 0], ["Pd", "8f", 0.25, 0.25, 0.25], ["Pd", "16j", 0.25, 0.25, 0.0845], ["Au", "4b", 0, 0, 0.5], ["Au", "8i", 0, 0, 0.1666]], "relaxed_in": "r²SCAN", "starting_structure": "a calculated one from the Alexandria database"}, "ground_state": {"method": "r²SCAN", "program": "dft", "energy_above_hull_meV_per_atom": 10, "magnetic_order": "antiferromagnetic"}, "notes_on_the_results": {"notes": ["The parameters are for atoms at rest. Velocities are for the γ ray of 77.3 keV. The splitting has the sign of eQVzz, for the ground level's tabulated quadrupole moment Q of +547 mb (Stone, IAEA, INDC(NDS)-0833, 2021). A site's number counts its element's sites in the structure's order.", "At Au1 the isomer shift comes out as +1.69 mm/s.", "At Au1 the calculation gives a contact hyperfine field of zero.", "At Au2 the isomer shift comes out as +2.10 mm/s.", "At Au2 the calculation gives a contact hyperfine field of size 62.1 T.", "By Löwdin's projections in the DFT code, Au1's d orbitals hold 9.73 electrons, and dxy + dx²−y² − (dxz + dyz)/2 − dz² is +0.01, with z along the axis of Vzz; Au2's d orbitals hold 9.71 electrons, and dxy + dx²−y² − (dxz + dyz)/2 − dz² is 0.00, with z along the axis of Vzz. These counts move charge from anions to cations, so they compare only between sites with like neighbours, and to about 0.03 electron. A positive imbalance makes Vzz more positive, but uneven p orbitals, which aren't counted, often outweigh it.", "The isomer shift is against a source in Pt, from the density at the nucleus by a straight line that is fitted to the measured shifts of 12 sites. It misses those by nearly a fifth of their range, so the shift isn't given as a value.", "The remaining notes are on the crystal's structure and ground state.", "A non-collinear magnetic order, of which none was calculated, is likely to be lower."]}, "run_times": {"this_property": ["r²SCAN single point with electric field gradients (24 atoms, 540 k-points, spin-polarised): 2.8 min on 16 vCPUs (AMD EPYC).", "r²SCAN single point with electric field gradients on a coarser k-mesh as a check (24 atoms, 280 k-points, spin-polarised): 2.5 min on 16 vCPUs (Intel Xeon).", "r²SCAN single point (24 atoms, 300 k-points, spin-polarised): 4.4 min on 16 vCPUs (AMD EPYC).", "Together these used 2.6 vCPU-hours."]}}